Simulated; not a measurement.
{"fragment": "Br2", "formula": "Br2", "face": "Al₃Ti(110)", "about": "Part of a network of reactions for the thermal atomic layer deposition of Al3Ti on itself. The slab was cut from the crystal at rev-vdW-DF2's lattice (a = 3.833, c = 8.610 Å), and is 8.1 Å thick, with its lowest 57% of atoms held and Al outermost. In rev-vdW-DF2 it had the lowest surface energy of 23 endings of 9 low-index faces that aren't polar, each in its smallest cell, at chemical potentials midway between those of the film's equilibria with its two neighbouring solids. In rev-vdW-DF2's tests of this slab with Cl, CO and an adatom, a finer k-mesh than the energies' moved an energy of adsorption by up to 0.03 eV (1.9%), a wider cell (where the site was the same) by 0.007 eV (0.5%), and more held layers by 0.07 eV (4.5%), where the percentages are of those energies' mean size.", "method": "Plane-wave PAW DFT. rev-vdW-DF2 made the structures and vibrations, from starts that learned potentials proposed, and r²SCAN+rVV10, optB88-vdW and RPBE are single points on those structures. optB88-vdW is close kin to rev-vdW-DF2, so their agreement shows little, and RPBE has no dispersion, so it binds large fragments too weakly. A star marks what is adsorbed. Each fragment is alone in its cell on a clean face, where a film that grows is crowded and rough. Energies are electronic, with no zero-point energy unless they say so. The slab is Al66Ti18, with its lowest 48 atoms held, in a cell of 1.40 nm² by 25 Å, with a dipole correction. Its k-mesh is 2×2 shifted for structures and 3×3 shifted for energies, which are extrapolated from a Gaussian smearing of 0.2 eV. Each energy had a search for lower electronic states. rev-vdW-DF2's also tested for a magnet, and the other methods have spin only where it found one. Free molecules and solids were relaxed in rev-vdW-DF2 too, in cells and meshes of their own, and each method has one cutoff for them and the slab. Atoms count as bonded within 1.22 times the sum of their covalent radii plus 0.1 Å, and hollows of different stacking aren't told apart. Wavenumbers are with the slab held still, so by the reduced mass the stretch of a bond to one of its atoms is too low, by up to about half where that atom is much the lighter.", "search": "The learned potential PET-MAD relaxed 40 starts, which were made by docking it at random sites. It then tried 16 changes to the lowest. Another learned potential relaxed 48 more starts. DFT relaxed 4 of the proposed structures.", "known_errors": ["Against 9 binding energies of H, O and small molecules on Ru, Rh and Ir, derived from measurements, the mean absolute error was 0.33 eV (29% of the mean size) in rev-vdW-DF2, 0.49 (43%) in r²SCAN+rVV10, 0.33 (29%) in optB88-vdW and 0.29 (25%) in RPBE. In rev-vdW-DF2, all of them were too strong. RPBE's error is mostly that of NH₃ and two alkanes, which it binds too weakly or not at all. In rev-vdW-DF2, 7 differences between them of over 0.2 eV (0.61 on average) were 25% off, and 100% had the right sign. So rev-vdW-DF2 missed our pass mark (0.2 eV and 25%, with differences under 50% off and 85% right in sign). Trends between faces are barely tested. No measured case had a halogen, a precursor or a large ligand, or was on Mo or a compound.", "A random 75 early fragments were searched again, about three times as hard and from another seed. In rev-vdW-DF2 that found a state over 0.1 eV lower (3% of a mean formation energy) in 6 of them, by at most 0.8 eV. The larger ones among them had had about 50 to 65 starts on PET-MAD, where later ones have 112."], "first_starts_that_became_something_else_on_PET-MAD": {"2 Br*": 35}, "outcome": "No minimum was found in which it stays whole. In rev-vdW-DF2 the lowest of its starts relaxed to 2 Br*.", "run_times": ["a search for a fragment's poses with the learned potential PET-MAD (86 atoms): 338 s on 16 vCPUs (Intel Xeon).", "relaxations with a learned potential, and not DFT (86 atoms): 8 s on one shared H100.", "rev-vdW-DF2 relaxation of a slab, 5 runs (84 to 86 atoms): 22 to 391 s each on 16 vCPUs (AMD EPYC).", "rev-vdW-DF2 single point on a slab, with a search for lower electronic states, 2 runs (84 atoms): 16 to 228 s each on 16 vCPUs (AMD EPYC).", "r²SCAN+rVV10 single point on a slab, with a search for lower electronic states (84 atoms): 87 s on 16 vCPUs (AMD EPYC).", "optB88-vdW single point on a slab, with a search for lower electronic states (84 atoms): 23 s on 16 vCPUs (AMD EPYC).", "RPBE single point on a slab, with a search for lower electronic states (84 atoms): 21 s on 16 vCPUs (AMD EPYC)."]}